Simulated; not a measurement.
{"formula": "Ca3Ir4In7", "space_group": "C2/m", "property": "optical response and colour of a metal", "method": {"name": "r²SCAN", "program": "dft", "known_error": "In our tests on 21 metals, its reflectance near 633 nm missed the measured one by 4 percentage points in the median, but by 19 to 28 in copper, TiN and AuAl₂, and in an earlier test by 38 in VN."}, "notes": ["The spectrum is that of independent particles, without local fields or spin–orbit coupling. The free electrons' damping isn't calculated, but taken as 0.1 eV. The transitions between bands are smeared by 0.1 eV, and their lifetimes, which would smooth peaks and dips, are left out.", "A reflectance is a flat surface's at normal incidence, and the colour is that of its mirror reflection in daylight. They and ε are means over polarisations. The film is free-standing and has that mean ε, and the sunlight is AM1.5G. The sphere is far smaller than the wavelength, and a value for a range is a mean over photon energy.", "The lowest plasmon is taken as the first energy at which ε₁ rises through zero with an ε₂ under 2, or under 5 if that zero is sharp. The strongest peak of energy loss can lie far higher. Over 8 eV ε₁ often grazes zero, so the plasmon can be many eV wide, and another zero could have counted. Its energy hasn't been tested against measurement."], "values": {"unscreened_plasma_energy_of_free_electrons_eV": 3.65, "least_unscreened_plasma_energy_over_polarisations_eV": 2.85, "polarisation_of_plasmon_and_onset": "in the direction in which the crystal conducts best", "lowest_plasmon_eV": 12.35, "interband_onset_eV": null, "reflectance_percent": {"450 nm": 58, "550 nm": 57, "633 nm": 59, "650 nm": 60}, "permittivity_at_633_nm": {"ε1": -6.1, "ε2": 17}, "interband_ε2": {"0.5 eV": 71, "0.75 eV": 59, "1 eV": 37, "1.25 eV": 29, "1.5 eV": 26, "2 eV": 17, "3 eV": 8.2, "5 eV": 6.3}, "plasmonic_quality_−ε1/ε2_at_633_nm": 0.35, "colour_CIELAB": {"L*": 81, "a*": 0, "b*": 1, "C*": 1}, "sunlight_absorbed_by_an_opaque_piece_percent": 37, "daylight_through_a_10_nm_film_percent": 26, "width_of_hyperbolic_range_eV": 0.0, "absorption_of_a_small_sphere_in_water_um2_per_um3": {"400 to 700 nm": 21, "700 to 1350 nm": 5.0}, "mean_interband_ε2_from_800_to_2500_nm": 42}, "structure": {"cell": {"a": 16.545, "b": 4.446, "c": 9.987, "beta": 122.75}, "sites": [["Ca", "2a", 0, 0, 0], ["Ca", "4i", 0.3056, 0, 0.2928], ["Ir", "4i", 0.1133, 0, 0.8233], ["Ir", "4i", 0.3345, 0, 0.7206], ["In", "2c", 0, 0, 0.5], ["In", "4i", 0.1656, 0, 0.4287], ["In", "4i", 0.3131, 0, 0.9691], ["In", "4i", 0.497, 0, 0.7249]], "relaxed_in": "r²SCAN", "starting_structure": "a calculated one from the Alexandria database"}, "ground_state": {"method": "r²SCAN", "program": "dft", "energy_above_hull_meV_per_atom": 77, "magnetic_order": "none"}, "notes_on_the_results": {"notes": ["The free electrons' plasma energy is 3.65 eV (4.6 along b, 3.2 at 54° from a and 2.8 at 21° from c). The plasmon is given for light polarised in the direction in which the crystal conducts best. With the transitions between bands, the lowest plasmon lies at 12.35 eV, where that polarisation's ε₁ rises through zero and ε₂, with the free electrons' part, is 0.90.", "For light polarised in the direction in which the crystal conducts best, the ε₂ of the transitions between bands is already over 1 at 0.3 eV, the lowest energy that is looked at, so no onset is given. A clear window, in which it stays under 1 just above the plasmon, is looked for only where the plasmon lies under 5 eV.", "At 633 nm, depending on the polarisation, the reflectance runs from 57 to 63%, a contrast of 5 points by the unrounded values.", "The absorption of a small sphere of it in water has no strong, clear peak between 0.5 and 5 eV, but rises to 70 μm² per μm³ by 5 eV. The sphere's plasmon needs ε₁ near −3.5 and a small ε₂."]}, "run_times": {"this_property": ["r²SCAN single point with independent-particle optics (14 atoms, 225 k-points, 220 bands, k·p interpolation between the k-points): 3.0 min on 16 vCPUs (Intel Xeon)."]}}